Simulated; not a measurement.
{"formula": "Mg4MnPt5", "space_group": "P4/mmm", "property": "plasma frequency and Fermi velocity", "method": {"name": "r²SCAN", "program": "The DFT code and BoltzTraP2 26.3.1", "known_error": "In our tests on 28 metals, its plasma frequencies missed the measured ones by 13% in the median and were mostly too high, most of all in the magnets Fe and FeSn, at 1.7 and 2.6 times the measured."}, "notes": ["BoltzTraP2 interpolated the bands from 1235 irreducible k-points. The sums over the Fermi surface are at 300 K, without spin–orbit coupling. The plasma frequency is Drude's, unscreened. All electrons are taken to have one mean free path λ, which isn't calculated. Correlations that make electrons heavier are left out.", "These are the figures of the magnetic order that is given, and can change much with that order.", "The remaining notes are on the crystal's structure and ground state.", "r²SCAN can give a metal moments that are too large, or that the real one lacks, and can choose the wrong order."], "structure": {"cell": {"a": 2.944, "c": 17.693}, "sites": [["Mg", "2g", 0, 0, 0.1993], ["Mg", "2g", 0, 0, 0.3997], ["Mn", "1a", 0, 0, 0], ["Pt", "1d", 0.5, 0.5, 0.5], ["Pt", "2h", 0.5, 0.5, 0.0981], ["Pt", "2h", 0.5, 0.5, 0.2995]], "relaxed_in": "r²SCAN", "starting_structure": "a calculated one from the Alexandria database"}, "values": {"plasma_frequency_eV": 5.03, "rms_fermi_velocity_1e5_m_per_s": 8.12, "resistivity_times_mean_free_path_1e-16_ohm_m2": 17.0, "lowest_plasma_frequency_eV": 4.48, "highest_plasma_frequency_eV": 5.29, "resistivity_times_mean_free_path_along_best_axis_1e-16_ohm_m2": 16.1, "resistivity_times_mean_free_path_along_worst_axis_1e-16_ohm_m2": 19.3}, "ground_state": {"method": "r²SCAN", "program": "dft", "energy_above_hull_meV_per_atom": 10, "magnetic_order": "antiferromagnetic"}, "notes_on_the_results": {"notes": ["The plasma frequency is 5.29 eV in the ab plane and 4.48 along c, with a root mean square of 5.03. On their own k-mesh, these sums have 0.23 states per eV and atom at the Fermi level.", "The resistivity times λ is 16.1 × 10⁻¹⁶ Ω m² in the ab plane and 19.3 along c, with a harmonic mean of 17.0."]}, "run_times": {"this_property": ["r²SCAN single point with band energies, 13 runs (20 atoms, 288 k-points, spin-polarised): from 29 s (bands at 35 k-points) to 1.7 min (bands at 309 k-points) on 16 vCPUs (AMD EPYC), summing to 17 min.", "BoltzTraP2, band interpolation and Boltzmann transport, 5 runs (20 atoms): from 14 s (24 bands, 35 irreducible k-points) to 30 s (24 bands, 1,235 irreducible k-points) on 4 vCPUs (AMD EPYC), summing to 1.8 min.", "Together these used 4.6 vCPU-hours."]}}